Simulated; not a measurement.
{"formula": "Rh4IrZn5", "space_group": "P4/mmm", "property": "orbital make-up of the electronic states", "method": {"name": "r²SCAN, with Löwdin's projections of the states", "program": "our DFT code", "known_error": "In our tests on 61 crystals, our DFT code and VASP agreed within 0.05 eV on a centre and 1 point on a share nine times in ten, but another choice of orbitals often changes a share by 10 to 60% of itself, and typically moves a centre by 0.1 eV, or by 0.3 for an early metal's d and 0.7 for a metal's p."}, "notes": ["Our DFT code projects the states on free atoms' orbitals, made orthogonal by Löwdin's method, and our own script averages over energy, so counts and shares are approximate.", "A shell's centre is the mean energy of the middle 80% of its filled states, over all its element's atoms, and its marks are the means around their 10% and 90% points. Its count includes its share of the bonds, so a formally empty shell has one too.", "In our tests against measurement (in arXiv:1505.05245 and arXiv:2007.11150), r²SCAN put the d states of Zn and Cd 1.6 to 3.2 eV too high.", "Energies are from the Fermi level, and states are counted down to −12 eV, or −17 for Zn 3d. A shell may have gaps between its marks, so its centre is a mean and needn't be a level. Weight in a distant band can pull a mark far out, and the centre too.", "Densities of states are of both spins, and are converged to about 5%, except beside narrow peaks and in dips. Those at the Fermi level are averaged over about 0.1 eV, so beside a steep edge they take in its tail.", "The rest of the states lies in shells that aren't named, such as most elements' outer s, or in no orbital, as between the atoms. Most metals' empty p shells aren't projected on, so their neighbours' counts and shares take in part of that weight.", "These states are calculated without spin–orbit coupling, which would split Ir 5d."], "structure": {"cell": {"a": 2.987, "c": 14.959}, "sites": [["Rh", "2g", 0, 0, 0.2009], ["Rh", "2g", 0, 0, 0.4001], ["Ir", "1a", 0, 0, 0], ["Zn", "1d", 0.5, 0.5, 0.5], ["Zn", "2h", 0.5, 0.5, 0.1014], ["Zn", "2h", 0.5, 0.5, 0.3006]], "relaxed_in": "r²SCAN", "starting_structure": "a calculated one from the Alexandria database"}, "values": {"filled_shells": {"Rh 4d": {"electrons_per_atom": 8.7, "centre_eV": -1.91, "lower_mark_eV": -4.7, "upper_mark_eV": -0.4}, "Ir 5d": {"electrons_per_atom": 8.4, "centre_eV": -2.24, "lower_mark_eV": -5.5, "upper_mark_eV": -0.4}, "Zn 3d": {"electrons_per_atom": 10.0, "centre_eV": -6.7, "lower_mark_eV": -7.1, "upper_mark_eV": -5.7}}, "states_at_the_fermi_level_per_eV_per_atom": 0.53, "mean_states_per_eV_per_atom_in_ranges_from_the_fermi_level": {"−1.5 to 0 eV": 1.31, "−0.3 to 0 eV": 0.99, "0 to 0.3 eV": 0.42, "0 to 1.5 eV": 0.25}, "shares_at_the_fermi_level_percent": {"Rh 4d": 57, "Ir 5d": 22, "Zn 3d": 3, "the rest": 19}, "states_at_the_fermi_level_per_eV_per_atom_of_its_element": {"Rh 4d": 0.75, "Ir 5d": 1.15, "Zn 3d": 0.027}}, "ground_state": {"method": "r²SCAN", "program": "our DFT code", "energy_above_hull_meV_per_atom": 18, "magnetic_order": "none"}, "notes_on_the_results": {"notes": ["Within 1.5 eV of the Fermi level the density of states, per eV and atom and averaged over about 0.1 eV, is highest (1.93) at −0.55 eV. It stays above half of that from −1.83 to −0.12 eV, which reaches beyond those 1.5 eV. Within 1.5 eV of the Fermi level it is lowest (0.13) at +1.15 eV."]}, "run_times": {"this_property": ["Our DFT code, r²SCAN single point with density of states (10 atoms, 432 k-points, 2,420-point k-mesh for the density of states): 16 s on 16 vCPUs (AMD EPYC)."]}}